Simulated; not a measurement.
{"step": "Cu(Me-amd)* → Cu* + Me-amd*", "covered_by": "H*, 24 in the cell, or 16.4 a nm²", "abbreviations": {"Me-amd": "N,N'-dimethylacetamidinate, C4H9N2"}, "face": "θ-CuAl₂(001)", "about": "Part of a network of reactions for the thermal atomic layer deposition of CuAl2 on itself. The slab was cut from the crystal at rev-vdW-DF2's lattice (a = 6.044, c = 4.870 Å), and is 7.1 Å thick, with its lowest 55% of atoms held and Al outermost. In rev-vdW-DF2 it had the lowest surface energy of 29 endings of 9 low-index faces that aren't polar, each in its smallest cell, at chemical potentials midway between those of the film's equilibria with its two neighbouring solids. In rev-vdW-DF2's tests of this slab with Cl, CO and an adatom, a finer k-mesh than the energies' moved an energy of adsorption by up to 0.07 eV (5.8%), a wider cell (where the site was the same) by 0.02 eV (1.8%), and more held layers by 0.10 eV (8.0%), where the percentages are of those energies' mean size. The film is taken to be this form of the crystal, though it may grow in another, or be amorphous.", "method": "Plane-wave PAW DFT in our DFT code. rev-vdW-DF2 made the structures and vibrations, from starts that learned potentials proposed, and r²SCAN+rVV10, optB88-vdW and RPBE are single points on those structures. optB88-vdW is close kin to rev-vdW-DF2, so their agreement shows little. RPBE has no dispersion, so it binds large fragments too weakly, to the slab and to each other. A star marks what is adsorbed. Energies are electronic, with no zero-point energy unless they say so. PET-MAD ran with D3 dispersion. The slab is Al64Cu24, with its lowest 48 atoms held, in a cell of 1.46 nm² by 25 Å, with a dipole correction. Its k-mesh is 3×3 for structures and 3×3 for energies, which are extrapolated from a Gaussian smearing of 0.2 eV. Each energy had a search for lower electronic states. rev-vdW-DF2's also tested for a magnet, and the other methods have spin only where it found one. In a bond or a structure the slab's atoms are marked (s) and the layer's (l), and z is from the slab's highest atom under the layer alone. Atoms count as bonded within 1.22 times the sum of their covalent radii plus 0.1 Å, and hollows of different stacking aren't told apart. Wavenumbers are with the slab held still, so by the reduced mass the stretch of a bond to one of its atoms is too low, by up to about half where that atom is much the lighter. The layer is held still too, so the stretch of a heavy atom's bond to one of its light atoms can be several times too low. The layer's copies are spectators, and whatever the equation names is added to them. Every structure has that same count, which stay whole on the slab but are arranged anew, and its energy is taken against the layer alone, as its own search arranged it, which needn't be the lowest way. What is added can squeeze the spectators into the rest of a small cell, which can cost more than on a wide face at this coverage. Only a metal atom that is added, bare or in a complex, may bond to spectators, and not if one of its ligands is their like. Any other bond to one counts as another species, and so as another step. Whether such a layer would form, or last at a process's temperature, isn't tested here. Each reactant and product is at its lowest found, in a cell of its own with the whole layer. But Cu(Me-amd)* was sought by landing the free molecule, so a lower form may lie behind a barrier. A path may pass through such a form, and the values still count from the given one.", "the_layer_alone_in_rev-vdW-DF2": {"copies_by_their_bonds": {"H to 2 Al": 12, "H to 1 Al": 11, "H to 1 Al and 1 Cu": 1}, "copies_under_a_slab_atom": 2, "it_rebuilds_the_face": "It moves atoms of the slab by up to about 1.5 Å."}, "search": "The learned potential PET-MAD began 32 scans, tried tops in 64 further arrangements of the spectators, and refined the lowest. A further search put DFT's top on the clean face among the spectators. DFT tried only the lowest few paths, and a lower one may exist. Moves between sites, of the spectators too, are taken to be faster than the step.", "known_errors": ["Against 15 barriers of small molecules on Ru, Rh, Ir and NiAl, derived from measurements (three are those of functionals that match molecular beams, one of them RPBE), the mean absolute error was 0.41 eV (46% of the mean size) in rev-vdW-DF2, 0.50 (55%) in r²SCAN+rVV10, 0.35 (39%) in optB88-vdW and 0.16 (18%) in RPBE. On average rev-vdW-DF2 put the 7 from the gas 0.56 eV (77%) too low, the 5 splittings on the surface 0.29 eV (31%) too low and the 3 recombinations 0.28 eV (22%) too high. In rev-vdW-DF2, 29 differences between them of over 0.2 eV (0.87 on average) were 58% off, and 86% had the right sign. So rev-vdW-DF2 missed our pass mark (0.2 eV and 25%, with differences under 50% off and 85% right in sign). RPBE met it. Trends between faces are barely tested. No measured case had a halogen, a precursor or a large ligand, or was on Mo or a silicide.", "In all 26 whole reactions that were checked against tabulated enthalpies (of metal halides, carbonyls and RuO₄), all four methods put the way from the gaseous precursor to the film too far uphill, by a mean 1.6 to 1.9 eV a molecule (47% to 57% of the mean size). Their spread doesn't show this error, and how it's shared among the steps is unknown.", "That check is of clean faces. Among spectators only two values were checked, water's binding among O on Ru and CO's barrier to burning among O on Rh (with 0.44 of a layer, against the measured 0.5), and the mean absolute error was 0.18 eV (20% of the mean size) in rev-vdW-DF2, 0.33 (37%) in r²SCAN+rVV10, 0.18 (21%) in optB88-vdW and 0.27 (30%) in RPBE. These are too few for a pass.", "A lower arrangement may exist. A fragment that is no step's reactant has seldom had such a start.", "Of 161 random states and tops on covered faces, a search twice as long from another seed found one lower by over 0.1 eV for 29 (18%), by 1.12 eV at most, and only a higher one for 25. It found one for 1 of the 2 that had none.", "In 14 random cases with no spin in the narrower cells, VASP's r²SCAN+rVV10 gave the saddles' heights over their two ends within 0.008 eV of this program's on average (1.0% of their mean size), and 0.04 eV at worst."], "outcome": "The top is a saddle that was converged on DFT's forces, with a negative curvature along its mode. DFT relaxations from its two sides gave the structures before and after it. Those could stop at 0.05 eV/Å, so either may be a shelf and no true minimum.", "top_above_the_reactants_eV": {"covered": {"rev-vdW-DF2": 0.31, "r²SCAN+rVV10": 0.13, "optB88-vdW": 0.33, "RPBE": 0.2, "range": "0.20 eV, 82% of their mean size (0.20 eV without RPBE)"}, "clean": {"rev-vdW-DF2": 0.27, "r²SCAN+rVV10": 0.35, "optB88-vdW": 0.21, "RPBE": 0.42}}, "top_above_the_free_molecule_eV": {"covered": {"rev-vdW-DF2": -4.15, "r²SCAN+rVV10": -4.84, "optB88-vdW": -4.08, "RPBE": -2.37, "range": "2.47 eV, 64% of their mean size (0.76 eV without RPBE)", "signs": "agree"}, "clean": {"rev-vdW-DF2": -4.16, "r²SCAN+rVV10": -4.48, "optB88-vdW": -4.27, "RPBE": -2.99}}, "rise_of_the_top_from_the_clean_face_eV": {"rev-vdW-DF2": 0.01, "r²SCAN+rVV10": -0.36, "optB88-vdW": 0.19, "RPBE": 0.61, "range": "0.97 eV, 332% of their mean size (0.55 eV without RPBE)", "signs": "differ"}, "entrance": "PET-MAD pressed the molecule through the layer onto the slab and lifted it off in several ways, and DFT relaxed only the highest point of the lowest one or two, with the height of its centre held and springs that keep its bonds from stretching far, which can raise it. A point whose layer then moved by over 0.8 Å is passed over, so the easiest way in may be lower. It lay 2.6 Å from the slab, and at -1.74 eV against the free molecule in rev-vdW-DF2. So no clear barrier over the gas was seen, but the potential may hide one further in. In rev-vdW-DF2 it takes 0.9 eV/Å to hold it there, so it's on a steep slope, and the top lies elsewhere. The layer moved by up to 0.7 Å in that relaxation, so a point further in may lie higher.", "rates": {"about": "By transition-state theory, at kT/h over the highest in free energy of the top and the two sides, with no tunnelling, diffusion or count of equivalent paths. Where two fragments meet, a constant is per site, and is to be multiplied by both coverages. The adsorbate's atoms vibrate harmonically on a rigid slab, with imaginary modes and those under 50 cm⁻¹ raised to that, which understates the entropy of what is loosely bound. They leave out the layer's own vibrations and the entropy of its arrangements. The products apart have no energy here, so no rise to them is counted.", "°C": [200, 300, 400], "forward": {"rev-vdW-DF2_zero_point_change_to_the_top_eV": -0.01, "rev-vdW-DF2_prefactor_over_the_top_at_300_°C_per_s": "7.9e+12", "log10_rate_constant_per_s": {"rev-vdW-DF2": [9.7, 10.3, 10.7], "r²SCAN+rVV10": [11.6, 11.8, 12.0], "optB88-vdW": [9.4, 10.1, 10.5], "RPBE": [10.8, 11.2, 11.5], "range": [2.2, 1.7, 1.5], "range_without_RPBE": [2.2, 1.7, 1.5]}}, "from_the_gas": {"about": "Of an ideal gas that is trapped at every collision, and then either leaves or takes this step, on 15 sites a nm². It assumes a free way to where the path begins, which may be a ready hole in the layer, so the real chance may be orders of magnitude lower.", "collisions_per_site_and_s_at_10_Pa": [6600.0, 6000.0, 5600.0], "log10_chance_per_collision_if_the_way_in_is_free": {"rev-vdW-DF2": [0.0, 0.0, 0.0], "r²SCAN+rVV10": [0.0, 0.0, 0.0], "optB88-vdW": [0.0, 0.0, 0.0], "RPBE": [0.0, 0.0, 0.0], "range": [0.0, 0.0, 0.0], "range_without_RPBE": [0.0, 0.0, 0.0]}}}, "in_rev-vdW-DF2": {"apart": {"Cu(Me-amd)*": "Cu to 4 Al and 1 Cu; N to 1 Al (×2); Cu to a spectator's H (×2)"}, "along_the_path": {"before": {"eV_against_the_top_on_the_structures_mesh": -0.18, "parting_Cu1–N6_Å": 2.22, "bonded": "Cu to 3 Al and 1 Cu; N to 1 Al (×2); Cu to a spectator's H (×2)"}, "top": {"eV_against_the_top_on_the_structures_mesh": 0.0, "parting_Cu1–N6_Å": 3.51, "bonded": "Cu to 2 Al; N to 1 Al (×2); Cu to a spectator's H (×2)"}, "after": {"eV_against_the_top_on_the_structures_mesh": -0.33, "parting_Cu1–N6_Å": 4.35, "bonded": "Cu to 3 Al; N to 1 Al (×2); Cu to a spectator's H (×4)"}}, "at_the_top": {"bonds_to_the_slab_Å": {"Cu1–Al(s)": [2.36, 2.49], "N6–Al(s)": [1.93], "N12–Al(s)": [1.92]}, "own_bonds_Å": {"C2–N6": 1.47, "N6–C7": 1.34, "C7–C8": 1.51, "C7–N12": 1.34, "N12–C13": 1.47}, "bader_charge_e": -0.72, "bader_charges_e": {"Cu1": 0.13, "C2": 0.3, "N6": -1.36, "C7": 1.01, "C8": 0.01, "N12": -1.36, "C13": 0.32}, "work_function_eV": {"the_layer_alone": 5.3, "with_it": 4.12}, "wavenumbers_cm-1": "33 49 78 121 143 146 155 211 230 242 262 267 283 336 374 455 525 567 637 836 973 1004 1027 1079 1088 1109 1140 1147 1347 1375 1381 1408 1414 1439 1443 1446 1458 1473 1506 2916 2918 2954 2978 2994 3001 3031 3039 3074", "to_the_nearest_spectators_Å": ["Cu1–H(l) 1.56", "Cu1–H(l) 1.60", "H3–H(l) 1.90"], "structure_Å": "Cu1 0.00 0.00 0.92; C2 2.52 -3.29 2.13; H3 3.41 -3.58 1.55; H4 2.38 -4.04 2.91; H5 2.74 -2.31 2.59; N6 1.36 -3.23 1.23; C7 0.15 -3.21 1.80; C8 0.04 -3.05 3.30; H9 -0.87 -2.51 3.57; H10 0.90 -2.50 3.70; H11 0.01 -4.03 3.79; N12 -0.98 -3.35 1.09; C13 -2.25 -3.41 1.82; H14 -2.57 -2.42 2.19; H15 -3.04 -3.77 1.13; H16 -2.21 -4.13 2.65; Al(s) 1.42 0.22 -0.94; Al(s) -1.68 -0.58 -0.83; Al(s) 1.86 -3.07 -0.63; Al(s) -0.95 -3.62 -0.81; H(l) -1.53 -0.28 0.97; H(l) 1.60 -0.03 0.87; H(l) 5.04 -2.99 0.77"}}, "doubts": ["Some of these results are doubtful; see the notes after them."], "notes_on_the_results": {"doubts": ["Cu(Me-amd)*, with the layer, moves an atom of the slab by about 1.24 Å, so it doesn't simply lie on the face as that was cut.", "In rev-vdW-DF2 2 of 5 starts of Cu(Me-amd)* didn't stay as they were. The lowest of those became Cu* + Me-amd*, 0.61 eV below the given state, which may be short-lived.", "On PET-MAD 13 of 112 starts of Cu(Me-amd)* broke up, so it may split where it reaches the slab, as most of those starts put it in a ready hole in the layer. Its state is only the lowest that stayed whole.", "In rev-vdW-DF2 1 of 5 starts of Cu(Me-amd)* on the clean face didn't stay as they were. The lowest of those became Cu* + Me-amd*, 0.28 eV below the given state, which may be short-lived.", "On a rigid slab the saddle has no imaginary mode, so its lowest one is left out of the rates.", "The top, with the layer, moves an atom of the slab by about 1.3 Å, so it doesn't simply lie on the face as that was cut."]}, "run_times": ["a search for a fragment's layers with the learned potential PET-MAD (123 atoms): 1,637 s on 16 vCPUs (AMD EPYC).", "anneals by molecular dynamics, and relaxations with a learned potential, and not DFT (112 atoms): 185 s on one shared H100.", "relaxations with a learned potential, and not DFT (112 atoms): 1 s on one shared H100.", "rev-vdW-DF2 relaxation of a slab in our DFT code, 5 runs (112 atoms): 61 to 208 s each on 16 vCPUs (AMD EPYC, Intel Xeon).", "rev-vdW-DF2 single point on a slab in our DFT code, with a search for lower electronic states, 4 runs (112 to 128 atoms): 98 to 405 s each on 16 vCPUs (AMD EPYC, Intel Xeon).", "a search for a fragment's poses with the learned potential PET-MAD (104 atoms): 930 s on 16 vCPUs (AMD EPYC).", "a search for a step's saddles with the learned potential PET-MAD, 3 runs (104 to 128 atoms): 848 to 1,863 s each on 16 vCPUs (AMD EPYC, Intel Xeon).", "a search for a fragment's poses among spectators with the learned potential PET-MAD (128 atoms): 1,873 s on 16 vCPUs (AMD EPYC).", "rev-vdW-DF2 search for a saddle and its ends in our DFT code, with the learned potential PET-MAD choosing the steps (128 atoms): 828 s on 32 vCPUs (AMD EPYC).", "r²SCAN+rVV10 single point on a slab in our DFT code, with a search for lower electronic states, 2 runs (112 to 128 atoms): 186 to 346 s each on 16 vCPUs (AMD EPYC, Intel Xeon).", "optB88-vdW single point on a slab in our DFT code, with a search for lower electronic states, 2 runs (112 to 128 atoms): 45 to 63 s each on 16 vCPUs (AMD EPYC).", "RPBE single point on a slab in our DFT code, with a search for lower electronic states, 2 runs (112 to 128 atoms): 116 to 142 s each on 16 vCPUs (Intel Xeon).", "rev-vdW-DF2 force constants of an adsorbate by finite differences in our DFT code, 3 runs (128 atoms): 1,081 to 2,067 s each on 16 vCPUs (AMD EPYC, Intel Xeon)."]}